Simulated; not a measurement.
{"formula": "ThOSe", "space_group": "P4/nmm", "property": "relaxed structure and ground state", "method": {"name": "vdW-DF-cx", "program": "VASP 6.6.1", "in_general": "The crystal is relaxed with density functional theory in VASP, a plane-wave PAW code, using vdW-DF-cx, a nonlocal van der Waals functional, with spin. DFT starts from a learned potential's guess (PET-MAD or PET-OMat) where that lies near the starting structure, and from the starting structure too where the guess goes far. A few collinear magnetic orders are tried wherever a moment survives, and the relaxation keeps the starting symmetry unless such an order lowers it. All this is at 0 K, for perfectly ordered crystals, without zero-point energy, spin–orbit coupling or a Hubbard U. VASP gives the energies, forces and stresses, and our own optimiser moves the atoms and the cell, with the stress corrected for the finite cutoff."}, "notes": ["Thorium has no stable isotope, so this crystal is radioactive."], "values": {"volume_Å3_per_atom": 18.8, "density_g_per_cm3": 9.63, "formation_energy_eV_per_atom": -3.029, "band_gap_eV": 0.69, "least_direct_gap_eV": 0.69, "magnetic_order": "none"}, "structure": {"origin_choice": 2, "cell": {"a": 4.011, "c": 7.011}, "sites": [["Th", "2c", 0.25, 0.25, 0.1886], ["O", "2a", 0.75, 0.25, 0], ["Se", "2c", 0.25, 0.25, 0.6361]], "relaxed_in": "vdW-DF-cx", "starting_structure": "a measured one from the Crystallography Open Database", "before_relaxation": {"space_group": "P4/nmm", "origin_choice": 2, "cell": {"a": 4.018, "c": 7.02}, "sites": [["Th", "2c", 0.25, 0.25, 0.1896], ["O", "2a", 0.75, 0.25, 0], ["Se", "2c", 0.25, 0.25, 0.6367]]}}, "measured": ["Measured at 100 K: a = 4.018 Å and c = 7.020 Å (Koscielski et al., Inorganic Chemistry, 2012; COD 4329800). The relaxed volume is 0.5% smaller. In the measured cell, the relaxed fractional coordinates put every atom within 0.01 Å of its measured place."], "notes_on_the_results": {"notes": ["Relaxed ThOSe: space group P4/nmm, 6 atoms in the primitive cell, 18.80 Å³ per atom, 9.63 g/cm³", "Neighbours: Th has 4 O at 2.40 Å and 5 Se (4 at 3.09 and 1 at 3.14 Å) [1 more Se at 3.87 Å]. O has 4 Th at 2.40 Å. Se has 5 Th (4 at 3.09 and 1 at 3.14 Å). The shortest Th–Th distance is 3.88 Å.", "Formation energy: −3.029 eV per atom, from fcc Th (space group Fm-3m), O₂ molecules and trigonal Se (space group P3_121).", "Magnetism: no moments survive from a start with parallel spins.", "Band gap (vdW-DF-cx): 0.69 eV, direct, at Γ."]}, "run_times": {"this_calculation": ["VASP, vdW-DF-cx single point, 3 runs (6 atoms): from 39 s (75 k-points, spin-polarised, light settings) to 49 s (192 k-points) on 16 vCPUs (Intel Xeon), summing to 2.3 min.", "The learned potential PET-OMat, finite-difference Hessian to precondition DFT's relaxation (6 atoms): 10 s on 4 vCPUs (AMD EPYC).", "VASP, vdW-DF-cx relaxation (6 atoms, 96 k-points, 5 steps): 1.7 min on 16 vCPUs (Intel Xeon).", "VASP, vdW-DF-cx single point with band energies (6 atoms, 192 k-points, bands at 126 k-points): 71 s on 16 vCPUs (Intel Xeon).", "Together these used 83 vCPU-minutes."]}}